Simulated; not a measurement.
{"formula": "BaAgSeF", "space_group": "P4/nmm", "property": "core-level binding energy in X-ray photoemission", "of": {"line": "Ba 3d5/2"}, "method": {"name": "HSE06 without the valence electrons' spin–orbit coupling, with a core electron taken out of one atom in a supercell of 64 atoms, and the valence electrons relaxed (ΔSCF)", "program": "dft", "known_error": "In our tests without moments, this calculation in HSE06 put 15 measured lines of elements past Ti too low by 0.4 to 2.8 eV, and in our runs it put the 3d lines of Ba and Cs about 5 eV below estimates that add r²SCAN's shift to the metal's measured line, so only differences between one element's crystals should be set against measurements."}, "notes": ["The hole leaves the supercell charged. The DFT code adds 0.36 eV for its periodic images, with the electrons' permittivity of 4.3 to 5.5 that it gives in r²SCAN.", "Counted from the valence band's top, an energy tells as much of that top as of the atom's charge, and a spectrum that is counted from the Fermi level would lie higher.", "The energies are the calculation's own, with no measured line to set their scale. In the supercell, the DFT code's search for a lower state of the electrons was off. Satellites, vibrations and surfaces are left out.", "The remaining notes are on the crystal's structure and ground state.", "r²SCAN puts Cu's and Ag's filled d levels too high, so such a compound's gap is typically 0.6 to 1.1 eV too narrow, and can close."], "structure": {"origin_choice": 2, "cell": {"a": 4.354, "c": 9.489}, "sites": [["Ag", "2a", 0.75, 0.25, 0], ["Ba", "2c", 0.25, 0.25, 0.3411], ["Se", "2c", 0.25, 0.25, 0.8185], ["F", "2b", 0.75, 0.25, 0.5]], "relaxed_in": "r²SCAN", "starting_structure": "a calculated one from the Materials Project"}, "values": {"binding_energy_from_the_valence_band_top_eV": 775.42, "counted_from": "the valence band's top"}, "ground_state": {"method": "r²SCAN", "program": "dft", "energy_above_hull_meV_per_atom": 0, "magnetic_order": "none"}, "notes_on_the_results": {"notes": ["The same calculation in plain r²SCAN gives 778.59 eV. Part of that difference is the core's own, and alike in all of the element's crystals."]}, "run_times": {"this_property": ["HSE06 single point (8 atoms, 64 k-points): 11 s on 16 vCPUs (AMD EPYC).", "r²SCAN DFPT permittivity and Born charges with their ground state (8 atoms, 100 k-points, further k-points of its own for the field's response): 16 s on 16 vCPUs (AMD EPYC).", "pydefect, image-charge correction: 1 s on 4 vCPUs (Intel Xeon).", "HSE06 ΔSCF core-level binding energy from a ground state and a spin-polarised core-hole run (64 atoms, 2×2×2 k-mesh): 35 min on 32 vCPUs (Intel Xeon).", "r²SCAN single point (8 atoms, 64 k-points): 4 s on 4 vCPUs (AMD EPYC).", "r²SCAN ΔSCF core-level binding energy from a ground state and a spin-polarised core-hole run (64 atoms, 2×2×2 k-mesh): 2.3 min on 16 vCPUs (AMD EPYC).", "Together these used 19 vCPU-hours."]}}